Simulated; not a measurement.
{"material": "amorphous SiO₂/largely crystalline HfO₂ with an oxide layer of 75% Li and 25% Na", "family": "dipole layers between amorphous silica and largely crystalline hafnia", "design": {"dopant": "Li", "codopant": "Na", "share": 25}, "added_cations_1e14_per_cm2": {"Li": 5.44, "Na": 1.81}, "method": "Learned potentials made this structure. NEP89 quenched the two films, and PET-MAD relaxed them, and then, with every mass set to 25 u, melted the middle of the stack at 5000 K, held it at 3200 K for 4.5 ps, cooled it to 1400 K in 9 ps and then to 100 K, and relaxed it. r²SCAN at 500 eV (PAW, Γ point, dipole correction) then relaxed it for up to 12 steps, towards 0.12 eV/Å. Atoms tagged 0 stayed where the potentials put them, and those tagged 2 moved as one body. The undoped stacks' and crystalline oxides' values were calculated beforehand in the DFT code, with the same PAW files. A threshold shift is the vacuum step of a blank, which is the same stack with a layer of HfO₂, less this stack's.", "check_against_measurements": "This method missed its check: for six elements, differences between mean shifts were 0.32 V off, where 0.25 was allowed and predicting no change gives 0.44. That supports a large change's direction, and not its size. The other quantities are unchecked. No measured shift was compared for Li. No measured shift was compared for Na.", "limits": "There is no silicon channel, gate metal or fixed charge, and the layer was put at the interface by hand. The potentials have no explicit long-range electrostatics. PET-MAD's energies favour large dipoles more than r²SCAN's do, so it probably exaggerates differences between layers. The slab's free faces can set its gap. The melt's height is fixed by an assumed volume for each oxide, which the added thickness mostly repeats.", "note": "This is one small glass. Its step scatters from glass to glass by 0.6 to 1.2 V, depending on the layer, so only the mean of many is a prediction. A state's shares are as the DFT code divides it among the atoms, and another division would give other shares.", "zero_of_the_shifts": "The blank only adds HfO₂ to HfO₂, which should shift nothing, yet its vacuum step lies 0.26 ± 0.05 V from that of the stack with no layer, for an unknown cause. So the zero of these shifts is unsure by about that much, and those from the blank were mostly more negative than the measured ones.", "threshold_shift_of_all_cells_V": {"mean": -1.028, "standard_error": 0.078, "cells": 127, "mean_from_the_stack_with_no_layer": -0.762}, "r2SCAN": {"vacuum_step_hafnia_less_silica_eV": 1.581, "slab_gap_eV": 2.681, "highest_filled_state_shares": {"O": 0.95, "Si": 0.0, "Hf": 0.05, "Li": 0.0, "Na": 0.0}, "lowest_empty_state_shares": {"O": 0.68, "Si": 0.27, "Hf": 0.0, "Li": 0.01, "Na": 0.04}, "threshold_shift_V": -2.636, "largest_force_left_eV_per_angstrom": 0.645, "dopants": {"Li": {"effective_coordination_number": 3.04, "oxygen_bond_angstrom": 1.954, "share_of_its_oxygens_on_Si": 0.67, "share_of_its_oxygens_on_Hf": 0.73}, "Na": {"effective_coordination_number": 4.67, "oxygen_bond_angstrom": 2.35, "share_of_its_oxygens_on_Si": 0.5, "share_of_its_oxygens_on_Hf": 0.5}}, "Si_O_Si_bridges": 41, "oxygens_on_one_Si": 15, "O_O_bonds": 0}, "structure_from_the_learned_potentials": {"cell_angstrom": [10.5, 10.5, 28.0], "elements": "O Si O O O Si Si Si Si O O Si O O Si O O Si O O O Si O O O O O Si Si Si O O O O O Si O Si O Si O O O Si Si O O O Si Si O O Si O Si O O O O O O Si O O Si O O O O O O Si Hf O O Hf O Hf O Hf O O Hf O Hf O O O O O Hf Hf Hf O O Hf O O O Hf O Hf O Hf O O O O Hf Hf Hf Hf O Hf O O O Hf O O O O O Hf O Hf O O O O Hf O O O O Hf O O O O O Hf O O Li Na Li Li O Li O O Li O Li Na", "tags": "000101101000011110101101111000110100010111000001100111101000011001010111222211211122221111112221221122221111221112222112212122111112211121222211111111111111", "positions_angstrom": [[9.705, 2.914, 5.56], [5.353, 4.503, 6.971], [2.316, 9.972, 6.085], [5.833, 3.786, 10.876], [0.91, 6.389, 7.901], [7.782, 0.27, 13.811], [5.102, 9.078, 11.456], [0.956, 6.766, 6.301], [2.303, 7.088, 13.606], [6.154, 0.969, 8.166], [7.594, 1.298, 5.998], [10.492, 2.656, 8.71], [0.578, 3.699, 7.615], [6.034, 8.048, 12.23], [4.49, 2.803, 11.099], [1.508, 7.409, 10.196], [1.899, 10.041, 10.556], [9.18, 1.547, 6.337], [5.64, 10.09, 10.24], [6.654, 5.392, 6.592], [0.588, 4.638, 11.979], [2.329, 8.544, 11.025], [1.204, 1.643, 9.088], [5.073, 1.947, 12.269], [8.069, 0.198, 12.148], [0.476, 2.7, 14.617], [2.008, 2.354, 16.738], [7.882, 5.614, 7.597], [3.874, 9.891, 6.621], [2.011, 6.292, 9.086], [8.27, 8.459, 10.468], [6.53, 6.27, 10.268], [5.508, 2.968, 6.454], [2.744, 5.964, 12.449], [10.183, 0.298, 5.987], [0.75, 9.684, 6.55], [4.953, 0.424, 5.919], [8.009, 6.931, 9.999], [9.308, 1.839, 7.935], [2.161, 4.771, 11.546], [9.823, 10.482, 10.22], [3.136, 3.493, 11.629], [0.666, 5.363, 5.478], [6.073, 1.426, 6.601], [3.725, 6.947, 6.784], [9.153, 5.271, 6.752], [5.13, 4.514, 8.592], [2.153, 4.942, 9.908], [9.613, 4.346, 11.306], [10.303, 4.247, 6.294], [4.221, 5.457, 6.326], [9.885, 3.391, 10.01], [0.81, 0.101, 9.528], [8.703, 3.604, 12.419], [6.279, 4.774, 9.69], [3.804, 10.355, 8.185], [9.092, 5.897, 10.774], [2.442, 7.147, 5.848], [4.506, 8.368, 6.547], [0.769, 9.697, 8.184], [0.193, 8.203, 6.084], [9.066, 9.607, 11.437], [4.535, 9.898, 12.759], [7.91, 7.113, 8.248], [4.909, 0.551, 9.135], [2.073, 8.437, 12.602], [7.689, 4.542, 8.818], [4.268, 1.889, 9.773], [3.37, 6.848, 8.38], [3.882, 8.339, 10.692], [9.974, 8.896, 12.484], [1.522, 1.635, 15.374], [1.167, 6.448, 22.083], [1.159, 2.446, 20.515], [1.167, 4.971, 20.699], [4.665, 1.194, 22.096], [0.824, 0.162, 15.6], [4.657, 0.962, 13.979], [2.917, 5.298, 22.515], [2.294, 4.398, 17.016], [8.962, 5.061, 14.976], [8.332, 3.102, 16.521], [6.415, 3.857, 20.989], [6.417, 0.046, 22.522], [1.164, 1.191, 22.095], [8.163, 10.225, 20.701], [7.527, 0.478, 17.207], [2.871, 3.672, 18.891], [4.886, 8.17, 16.857], [10.06, 6.496, 18.37], [9.079, 3.162, 14.596], [4.681, 2.933, 18.388], [8.166, 6.447, 22.086], [4.662, 7.695, 20.508], [1.165, 10.226, 20.694], [5.618, 8.311, 14.247], [2.914, 2.488, 22.47], [8.16, 2.447, 20.51], [5.199, 10.128, 15.321], [9.449, 10.384, 16.546], [6.418, 7.737, 22.463], [8.164, 1.196, 22.094], [4.666, 10.222, 20.707], [2.915, 3.856, 20.994], [9.597, 3.661, 18.836], [9.947, 1.125, 17.998], [4.688, 1.119, 17.729], [9.033, 0.822, 14.681], [6.415, 9.109, 20.991], [9.914, 9.112, 20.98], [8.266, 2.136, 18.381], [4.174, 6.449, 16.194], [0.794, 6.918, 14.129], [4.666, 6.442, 22.09], [2.909, 7.74, 22.46], [9.908, 2.492, 22.472], [8.161, 7.697, 20.501], [1.296, 7.796, 18.508], [2.785, 5.227, 15.224], [9.916, 5.302, 22.513], [4.664, 4.971, 20.7], [5.831, 6.52, 14.96], [9.916, 7.742, 22.451], [5.646, 9.938, 17.379], [4.662, 2.443, 20.51], [2.914, 9.108, 20.986], [7.624, 6.122, 17.503], [4.549, 4.477, 16.999], [2.514, 6.442, 17.59], [6.692, 8.968, 18.805], [8.356, 7.763, 18.332], [9.916, 0.048, 22.511], [6.416, 5.296, 22.514], [10.037, 9.003, 18.805], [2.673, 9.065, 18.88], [9.256, 4.952, 17.358], [2.911, 0.045, 22.514], [0.477, 4.73, 16.498], [8.165, 4.974, 20.698], [1.168, 7.696, 20.497], [6.412, 2.488, 22.465], [9.913, 3.859, 20.994], [6.556, 3.372, 18.817], [3.524, 7.655, 14.505], [0.746, 9.456, 13.821], [6.627, 4.725, 15.994], [0.875, 5.141, 14.757], [10.391, 7.114, 12.436], [6.767, 1.547, 13.995], [6.961, 2.518, 12.266], [2.828, 1.45, 14.407], [9.007, 8.46, 16.467], [1.095, 1.851, 18.656], [7.399, 9.288, 14.268], [9.348, 7.084, 15.095], [7.924, 10.0, 8.732]]}, "structure_after_r2SCAN": {"cell_angstrom": [10.5, 10.5, 28.0], "elements": "O Si O O O Si Si Si Si O O Si O O Si O O Si O O O Si O O O O O Si Si Si O O O O O Si O Si O Si O O O Si Si O O O Si Si O O Si O Si O O O O O O Si O O Si O O O O O O Si Hf O O Hf O Hf O Hf O O Hf O Hf O O O O O Hf Hf Hf O O Hf O O O Hf O Hf O Hf O O O O Hf Hf Hf Hf O Hf O O O Hf O O O O O Hf O Hf O O O O Hf O O O O Hf O O O O O Hf O O Li Na Li Li O Li O O Li O Li Na", "tags": "000101101000011110101101111000110100010111000001100111101000011001010111222211211122221111112221221122221111221112222112212122111112211121222211111111111111", "positions_angstrom": [[9.705, 2.914, 5.56], [5.353, 4.503, 6.971], [2.316, 9.972, 6.085], [5.826, 3.839, 10.867], [0.91, 6.389, 7.901], [8.008, 0.222, 13.786], [5.191, 9.069, 11.422], [0.956, 6.766, 6.301], [2.584, 6.727, 13.775], [6.154, 0.969, 8.166], [7.594, 1.298, 5.998], [10.492, 2.656, 8.71], [0.578, 3.699, 7.615], [6.213, 8.096, 12.132], [4.551, 2.787, 11.098], [1.561, 7.389, 10.217], [2.006, 9.986, 10.552], [9.18, 1.547, 6.337], [5.688, 10.108, 10.207], [6.654, 5.392, 6.592], [0.638, 4.626, 11.921], [2.442, 8.482, 11.082], [1.204, 1.643, 9.088], [5.262, 1.942, 12.209], [8.228, 0.12, 12.122], [0.662, 2.586, 14.467], [2.265, 2.26, 16.544], [7.882, 5.614, 7.597], [3.874, 9.891, 6.621], [2.011, 6.292, 9.086], [8.39, 8.461, 10.431], [6.559, 6.301, 10.246], [5.508, 2.968, 6.454], [2.888, 5.861, 12.334], [10.183, 0.298, 5.987], [0.75, 9.684, 6.55], [4.953, 0.424, 5.919], [8.048, 6.95, 9.982], [9.308, 1.839, 7.935], [2.221, 4.696, 11.485], [9.95, 10.471, 10.274], [3.138, 3.372, 11.581], [0.666, 5.363, 5.478], [6.073, 1.426, 6.601], [3.725, 6.947, 6.784], [9.153, 5.271, 6.752], [5.13, 4.514, 8.592], [2.184, 4.909, 9.85], [9.645, 4.369, 11.269], [10.303, 4.247, 6.294], [4.221, 5.457, 6.326], [9.883, 3.398, 9.98], [0.906, 0.078, 9.547], [8.747, 3.579, 12.347], [6.283, 4.812, 9.686], [3.804, 10.355, 8.185], [9.12, 5.881, 10.712], [2.442, 7.147, 5.848], [4.506, 8.368, 6.547], [0.769, 9.697, 8.184], [0.193, 8.203, 6.084], [9.229, 9.517, 11.448], [4.634, 9.902, 12.705], [7.91, 7.113, 8.248], [4.909, 0.551, 9.135], [2.233, 8.244, 12.634], [7.689, 4.542, 8.818], [4.294, 1.891, 9.763], [3.37, 6.848, 8.38], [3.985, 8.304, 10.661], [10.145, 8.782, 12.46], [1.746, 1.549, 15.188], [1.619, 6.315, 21.846], [1.611, 2.313, 20.278], [1.619, 4.838, 20.463], [5.117, 1.061, 21.859], [1.152, 0.036, 15.418], [4.864, 0.947, 13.915], [3.368, 5.165, 22.279], [2.7, 4.264, 16.779], [9.332, 4.858, 14.842], [8.645, 2.97, 16.377], [6.866, 3.725, 20.752], [6.869, -0.087, 22.285], [1.615, 1.058, 21.858], [8.615, 10.092, 20.464], [7.929, 0.322, 17.059], [3.303, 3.603, 18.624], [5.584, 8.02, 16.456], [10.428, 6.352, 18.231], [9.233, 2.938, 14.443], [5.126, 2.848, 18.182], [8.617, 6.314, 21.849], [5.114, 7.562, 20.271], [1.617, 10.093, 20.457], [5.831, 8.264, 14.196], [3.366, 2.355, 22.233], [8.612, 2.315, 20.273], [5.382, 10.142, 15.242], [9.88, 10.163, 16.487], [6.869, 7.604, 22.226], [8.616, 1.063, 21.857], [5.118, 10.09, 20.47], [3.367, 3.723, 20.757], [10.053, 3.499, 18.606], [10.348, 1.0, 17.849], [5.126, 1.041, 17.581], [9.318, 0.679, 14.604], [6.867, 8.976, 20.754], [10.366, 8.979, 20.743], [8.677, 1.998, 18.208], [4.594, 6.344, 16.02], [1.003, 6.773, 14.152], [5.118, 6.309, 21.854], [3.361, 7.607, 22.224], [10.359, 2.359, 22.235], [8.613, 7.564, 20.264], [1.72, 7.648, 18.274], [3.069, 5.352, 14.851], [10.368, 5.17, 22.277], [5.116, 4.838, 20.464], [6.068, 6.352, 14.587], [10.367, 7.61, 22.214], [6.086, 9.859, 17.201], [5.114, 2.311, 20.274], [3.366, 8.976, 20.749], [8.005, 5.954, 17.292], [4.888, 4.293, 16.601], [2.99, 6.294, 17.385], [7.086, 8.8, 18.598], [8.738, 7.577, 18.11], [10.368, -0.085, 22.274], [6.867, 5.163, 22.277], [10.478, 8.904, 18.438], [3.115, 8.899, 18.602], [9.663, 4.805, 17.169], [3.362, -0.087, 22.278], [0.918, 4.755, 16.348], [8.616, 4.842, 20.461], [1.619, 7.564, 20.26], [6.864, 2.356, 22.228], [10.365, 3.727, 20.758], [6.985, 3.295, 18.591], [3.766, 7.631, 14.496], [1.022, 9.232, 13.784], [7.049, 4.713, 15.702], [0.861, 4.919, 14.555], [10.882, 7.119, 12.393], [7.062, 1.571, 13.945], [7.058, 2.592, 12.256], [3.037, 1.479, 14.197], [9.319, 8.273, 16.242], [1.485, 1.768, 18.438], [7.564, 9.266, 14.246], [9.714, 6.899, 14.937], [7.904, 10.449, 9.168]]}, "run_times": ["melt and quench of 2 cells with the learned potential PET-MAD, 64 runs (156 atoms): 2,222 to 4,991 s each on 4 vCPUs (AMD EPYC, Intel Xeon).", "r²SCAN relaxation, 127 runs (156 atoms): 95 to 758 s each on 16 vCPUs (AMD EPYC, Intel Xeon).", "HSE06 single point, 4 runs (156 atoms): 324 to 595 s each on 16 vCPUs (AMD EPYC, Intel Xeon)."]}